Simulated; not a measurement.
{"formula": "CuTe", "space_group": "Pmmn", "property": "sound speeds, the Debye temperature, and rough estimates of the thermal conductivity", "method": {"name": "Christoffel's equation for sound, starting from the crystal as relaxed in revPBE", "program": "dft", "in_general": "The elastic constants, from strained cells in the ground state's own method, give the speeds and the Debye temperature. Cahill's model gives the conductivity of a glass, and Slack's formula a rough one for the crystal, with no scattering calculated and the anharmonicity guessed from Poisson's ratio. In our test on 51 measured crystals, with r²SCAN's elastic constants, Slack's was typically off by a factor of 2.6, either way. The ground state's own program gives the stresses. Our own scripts fit the elastic constants to them, and apply the published formulas."}, "caution": "Some of these results are doubtful; see the notes after them.", "values": {"longitudinal_sound_speed_of_a_polycrystal_in_km/s": null, "shear_sound_speed_of_a_polycrystal_in_km/s": null, "Debye_mean_of_the_sound_speeds_in_km/s": null, "highest_sound_speed_in_any_direction_in_km/s": null, "lowest_sound_speed_in_any_direction_in_km/s": null, "acoustic_impedance_of_a_polycrystal_in_MRayl": null, "Debye_temperature_from_the_elastic_constants_in_K": null, "least_lattice_thermal_conductivity_at_300_K_by_Cahill's_model_in_W/(m_K)": null, "lattice_thermal_conductivity_at_300_K_by_Slack's_formula_in_W/(m_K)": null}, "structure": {"origin_choice": 2, "cell": {"a": 3.289, "b": 4.077, "c": 10.433}, "sites": [["Cu", "2a", 0.25, 0.25, 0.0259], ["Te", "2b", 0.25, 0.75, 0.1849]], "relaxed_in": "revPBE", "starting_structure": "a measured one from the Crystallography Open Database"}, "notes_on_the_results": {"notes": ["Sound, from the elastic constants by the DFT code's revPBE: there are no speeds to give.", "Elastic constants in GPa (atoms relaxed under strains of about 2%, x along a and y in the plane of a and b): C₁₁ = 24.6, C₁₂ = 13.0, C₁₃ = 0.1, C₂₂ = 51.1, C₂₃ = 0.0, C₃₃ = 0.0, C₄₄ = 0.0, C₅₅ = 0.0, C₆₆ = 13.4.", "No moduli are given, since the strain ε₃ costs too little to tell whether the crystal is mechanically stable.", "A strain moves atoms by up to 0.06 Å, so a constant may depend on the strain's size."], "on_the_method": {"caveats": ["Its layers, chains or molecules are all but unbound in this functional, so its volume probably depends on where the relaxation stopped."]}}, "run_times": {"this_calculation": ["revPBE relaxation in a fixed cell for the elastic constants, 7 runs (4 atoms, 2,772 k-points): from 36 s to 2.4 min (both of those: 4 steps) on 16 vCPUs, summing to 8.5 min.", "revPBE single point for the elastic constants (4 atoms, 2,772 k-points): 24 s on 4 vCPUs (AMD EPYC).", "Together these used 2.3 vCPU-hours."]}}